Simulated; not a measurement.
{"formula": "CsPuAu2Sb2", "space_group": "P-3m1", "property": "magnetic ground state among collinear orders", "method": {"name": "r²SCAN+rVV10", "program": "dft", "known_error": "On compounds of Ce, Yb and the actinides in our tests, it told rightly whether a magnet has a net moment or is an antiferromagnet in 29 of 41, and gave moments to 30 of 43 that have no magnetic order."}, "notes": ["The moments are spins alone, and a site's is that within a sphere whose radius is about 0.4 of its atom's shortest bond.", "The values with spin–orbit coupling rest on a further run, with no atom moved and the spins started along c. All the others leave it out. A small change in an actinide's spin doesn't show that the coupling matters little.", "A partly filled 5f shell has several states in r²SCAN, and a calculation can end in one that is up to 0.1 eV per atom above the lowest, with another gap and another ranking of the magnetic orders. In our tests, r²SCAN's volumes for metals with moments on plutonium ran from 6% too small to 10% too large.", "The moments on plutonium are the spins alone, without the orbital moment, which opposes the spin and is usually as large or larger. The real moments on plutonium, and their order, may be quite different, and in many such metals they vanish. With five 5f electrons plutonium's real moment is about 1 μB at most, and with six it is zero, so a larger spin here doesn't mean a larger real moment.", "The fillings of the 5f orbitals in these states weren't compared, so some of the difference between them may not be a coupling of the spins.", "DFT can miss strong correlation in the 5f bands of plutonium, so the real states at the Fermi level may be quite different.", "r²SCAN+rVV10 can give a metal moments that are too large, or that the real one lacks, and can choose the wrong order."], "caution": "Some of these results are doubtful; see the notes after them.", "structure": {"cell": {"a": 4.651, "c": 9.79}, "sites": [["Cs", "1a", 0, 0, 0], ["Pu", "1b", 0, 0, 0.5], ["Au", "2d", "1/3", "2/3", 0.3237], ["Sb", "2d", "1/3", "2/3", 0.714]], "relaxed_in": "r²SCAN+rVV10", "starting_structure": "a calculated one from the Alexandria database"}, "values": {"magnetic_order": "antiferromagnetic", "kind_of_order_is_decided_in_this_method": true, "net_moment_μB_per_formula_unit": 0.0, "site_moments_μB": {"Pu": [5.05, -5.05]}, "with_spin_orbit": {"sizes_of_spin_moments_μB": {"Pu": 4.84}}, "without_it_on_the_same_k_points": {"sizes_of_spin_moments_μB": {"Pu": 5.05}}, "list_of_orders": [{"order": "the ground state's order (spins opposed in 2/3 of the Pu–Pu pairs at 4.64 Å and none at 9.82 Å)", "energy_meV_per_magnetic_atom": -116}, {"order": "spins opposed in 2/3 of the Pu–Pu pairs at 4.64 Å and all at 9.82 Å", "energy_meV_per_magnetic_atom": -116}, {"order": "spins opposed in none of the Pu–Pu pairs at 4.64 Å and all at 9.82 Å", "energy_meV_per_magnetic_atom": -82}, {"order": "parallel spins", "energy_meV_per_magnetic_atom": 0}]}, "ground_state": {"method": "r²SCAN+rVV10", "program": "dft", "energy_above_hull_meV_per_atom": 0}, "notes_on_the_results": {"notes": ["By their coarse meshes of k-points, the list's energies can be several meV off.", "Spins are opposed in 2/3 of the Pu–Pu pairs at 4.65 Å. The spins form alternating (100) layers, 4.0 Å apart.", "This is the lowest state found from four collinear starts. The list's distances and energies, per Pu, are from rougher runs with fewer k-points, on the structure to which parallel spins first relaxed. With the full k-points, this state lies 24 meV per Pu below parallel spins.", "Parallel spins gain 7.3 meV per Pu by a distortion that changes the crystal's symmetry, to which an opposed order led, and the comparison allows for that. Much of that gain may come from another filling of the f orbitals, and not from the atoms' moves.", "The list's differences are far larger than the final runs', so its states probably have other fillings of the orbitals, and those differences aren't couplings of the spins.", "The ground state's bands, in r²SCAN+rVV10, touch or overlap only slightly, and that functional can close a real gap.", "Spin–orbit coupling takes the ground state's density of states at the Fermi level from 0.07 to 0.51 per eV per atom. So large a change may come from a sharp peak, and is then unreliable."]}}